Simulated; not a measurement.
{"formula": "Sr2ZnAl", "space_group": "Amm2", "property": "relaxed structure and formation energy", "method": {"name": "r²SCAN", "program": "dft", "known_error": "On alloys and other crystals with few anions or none in our tests, it missed measured formation enthalpies by 0.05 eV per atom and volumes by 1.5% on average. Its competing phases and elements may have used any of our builds. Put on one zero, their energies agreed within 0.13 meV per atom in nine of ten, but about one magnetic run in fifty ended in another state."}, "notes": ["A learned potential took the relaxation's first steps, and DFT finished it. No distortion of lower symmetry was looked for, except any that an order of spins or orbitals brings, so the crystal may be unstable against one.", "The hull is built from a list of measured and predicted phases of these elements, in the same method. Most of those were relaxed by a learned potential and then loosely by DFT, which in a few left the potential's cell as it was.", "The states at the Fermi level are averaged over about 0.1 eV.", "A label such as Sr1 counts that element's sites, in the structure's order.", "The formation energy is relative to fcc Sr (ferromagnetic in r²SCAN, unlike the real metal; the moments lower that metal by about 8 meV per Sr atom), hcp Zn and fcc Al."], "caution": "Some of these results are doubtful; see the notes after them.", "structure": {"cell": {"a": 4.627, "b": 5.056, "c": 11.086}, "sites": [["Sr", "2a", 0, 0, 0], ["Sr", "2b", 0.5, 0, 0.2901], ["Zn", "2a", 0, 0, 0.692], ["Al", "2b", 0.5, 0, 0.5977]], "relaxed_in": "r²SCAN", "before_relaxation": {"source": "a calculated one from the Alexandria database", "space_group": "Amm2", "cell": {"a": 4.611, "b": 5.009, "c": 11.32}, "sites": [["Sr", "2a", 0, 0, 0], ["Sr", "2b", 0.5, 0, 0.2881], ["Zn", "2a", 0, 0, 0.6946], ["Al", "2b", 0.5, 0, 0.5922]]}}, "values": {"formation_energy_eV_per_atom": -0.198, "energy_above_hull_meV_per_atom": 32, "cohesive_energy_eV_per_atom": 2.36, "band_gap_eV": 0.0, "states_at_fermi_level_per_eV_per_atom": 0.73, "unenhanced_sommerfeld_coefficient_mJ_per_K2_per_mol_of_atoms": 1.71, "density_g_per_cm3": 3.43, "volume_Å3_per_atom": 32.42, "magnetic_order": "none", "dimensions_of_bonding": 3, "is_polar": true, "nearest_neighbours_Å": {"Zn–Al": 2.54, "Sr–Zn": 3.3, "Sr–Al": 3.31}, "neighbours": {"Sr1": "3 Zn (2 at 3.30 and 1 at 3.42 Å), 4 Al at 3.59 Å and 6 Sr (2 at 3.96 and 4 at 4.14 Å)", "Sr2": "3 Al (2 at 3.31 and 1 at 3.41 Å), 4 Zn at 3.60 Å and 6 Sr (2 at 3.96 and 4 at 4.14 Å)", "Zn": "2 Al at 2.54 Å (131° apart) and 7 Sr (2 at 3.30, 1 at 3.42 and 4 at 3.60 Å)", "Al": "2 Zn at 2.54 Å (131° apart) and 7 Sr (2 at 3.31, 1 at 3.41 and 4 at 3.59 Å)"}, "lowest_mixture_of_other_formulas": [{"formula": "Sr8Al7", "space_group": "P2_13", "share_of_atoms": 0.469, "formation_energy_eV_per_atom": -0.244, "structure_is_from": "the Materials Project"}, {"formula": "SrZn", "space_group": "Pnma", "share_of_atoms": 0.375, "formation_energy_eV_per_atom": -0.201, "structure_is_from": "the Materials Project"}, {"formula": "Sr2Zn2Al", "space_group": "Immm", "share_of_atoms": 0.156, "formation_energy_eV_per_atom": -0.257, "structure_is_from": "Alexandria"}], "energy_above_that_mixture_meV_per_atom": 32}, "notes_on_the_results": {"notes": ["Another structure of this formula, one from Alexandria in space group R3m, lies 20 meV per atom below the crystal. That structure has a formation energy of −0.218 eV per atom and 35.7 Å³ per atom, and is listed with 4 atoms in its primitive cell. On its own mesh of k-points, that structure's gap is zero in r²SCAN.", "No lower state came from starting with parallel or opposed spins."]}, "run_times": {"relaxation_and_ground_state": ["The learned potential PET-MAD, first guess at the structure, which DFT may not use (4 atoms): 8 s on 4 vCPUs (Intel Xeon).", "r²SCAN single point, 8 runs: from 5 s (4 atoms, 288 k-points, light settings) to 29 s (8 atoms, 128 k-points, spin-polarised, light settings) on 4 vCPUs, summing to 2.6 min.", "r²SCAN single point, 2 runs (8 atoms, spin-polarised, light settings): 7 s (128 k-points) and 8 s (144 k-points) on 16 vCPUs (AMD EPYC).", "r²SCAN relaxation (4 atoms, 336 k-points, 5 steps): 26 s on 4 vCPUs (Intel Xeon).", "r²SCAN relaxation (4 atoms, 1,760 k-points, 4 steps): 16 s on 16 vCPUs (AMD EPYC).", "r²SCAN single point with band energies (4 atoms, 360 k-points, bands at 284 k-points): 23 s on 4 vCPUs (Intel Xeon).", "Together these used 22 vCPU-minutes."]}}